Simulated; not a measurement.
{"formula": "ZrSe2", "space_group": "P-3m1", "property": "Raman spectrum", "method": {"name": "harmonic modes at Γ, from force constants by displacements in r²SCAN+rVV10, and Born charges and Raman tensors by perturbation theory in r²SCAN, with Placzek's formula for a powder's areas at 532 nm and 300 K, off resonance", "program": "The DFT code, with our own scripts for the modes, their symmetries and their areas", "known_error": "In our tests on 40 insulators, half of 110 measured Raman lines were met within 1.4%, and nine in ten within 7%; the line of largest area was the one that is measured strongest in 8 of 10 crystals (whose spectra we took from memory), and no efficiency was set against a measured one."}, "notes": ["Strongest means of largest area. Widths aren't calculated, and a narrow line may stand taller."], "caution": "Some of these results are doubtful; see the notes after them.", "values": {"lines_allowed_by_symmetry": 2, "strongest_line_cm-1": 195, "strongest_line_percent_of_area": 87, "strongest_line_efficiency_1e-9_per_cm_per_sr": 11000, "total_efficiency_1e-9_per_cm_per_sr": 12000, "lines": [{"frequency_cm-1": 149, "symmetry": "Eg", "area_percent_of_strongest": 14, "kinetic_energy_and_motion": "Se 100%"}, {"frequency_cm-1": 195, "symmetry": "A1g", "area_percent_of_strongest": 100, "kinetic_energy_and_motion": "Se 100%"}], "optical_modes_by_where_symmetry_allows_them": {"Raman": "A1g + Eg", "infrared": "A2u + Eu"}, "mean_electronic_permittivity": 10.63}, "structure": {"cell": {"a": 3.788, "c": 6.183}, "sites": [["Zr", "1a", 0, 0, 0], ["Se", "2d", "1/3", "2/3", 0.2537]], "relaxed_in": "r²SCAN+rVV10", "starting_structure": "a calculated one from the Materials Project"}, "ground_state": {"method": "r²SCAN+rVV10", "program": "dft", "energy_above_hull_meV_per_atom": 0, "magnetic_order": "none"}, "notes_on_the_results": {"notes": ["With a least direct gap of only 1.34 eV in r²SCAN+rVV10, the Raman strengths are rough, and in our test a gap of 1.2 eV gave ZnO the wrong strongest line. They grow fast as a gap narrows, so any error in the gap shows in them, and a laser of 2.33 eV that is near the real gap, or above it, gives other strengths, by resonance.", "A separate calculation of its harmonic spectrum, by frozen waves, found no imaginary mode at its own wavevectors.", "The remaining notes are on the crystal's structure and ground state.", "At its size, the gap in r²SCAN+rVV10 is typically 20 to 40% too narrow, by our tests, and can be under half the real one."]}, "run_times": {"this_property": ["r²SCAN+rVV10 finite-difference Γ-point phonons with their ground state (3 atoms, 320 k-points): 16 s on 16 vCPUs (AMD EPYC).", "r²SCAN DFPT permittivity and Born charges with their ground state (3 atoms, 320 k-points, 1,568-point k-mesh for the field's response in a reduced basis): 4.8 min on 4 vCPUs (Intel Xeon).", "r²SCAN DFPT Raman tensors and χ⁽²⁾ with their ground state (3 atoms, 144 k-points, 1,568-point k-mesh for the field's response in a reduced basis): 6.7 min on 16 vCPUs (AMD EPYC).", "Together these used 2.2 vCPU-hours."]}}